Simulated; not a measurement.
{"series": "A molecule parts over two of the surface's atoms (the etchant: HCl; the proton's relay: none; the cation's halogens: F₄; the atoms to which its halves are drawn: a cation and O)", "what_changes": "the surface and its site", "about": "These values are gathered from the members' own records, and the series may have further members that aren't given here. A pair of members is compared in the methods that have both. The methods disagree on it if two put it in opposite orders, each by more than any stated margin, and it's otherwise too close to tell if one is within that margin. Signs are counted likewise. A percentage is null where the mean size is within the margin. Agreement between methods doesn't show that they're right.", "quantities": [{"quantity": "the adsorption energy, in eV", "methods_and_checks": ["Plane-wave PAW DFT on slabs in VASP 6.6.1, with no zero-point terms. A learned potential proposed the structures, r²SCAN+rVV10 converged them, and any other method is a single point on those. This sort of step hasn't been checked against measurements. Where 17 saddles from the same search were set against experiments, mostly for small molecules on silicon and metals, r²SCAN+rVV10's energy from the gas was off by 0.38 eV on average (70% of their mean size), and too low in 16. These checks, and any counts of repeated searches, are from calculations in our DFT code, another code. The quickest 26 of 28 steps that were searched afresh in both codes had the same sort of outcome, though in one a search found only a part of the path. Their r²SCAN+rVV10 barriers and other energies differed by a mean 0.018 eV (under 2%), and by at most 0.05 eV but for two reaction energies (0.13 and 0.28 eV), whose searches probably found different products. The other 2 weren't compared. RPBE has no dispersion term, so can put a state that dispersion binds, as it does a large adsorbed molecule, far too high. The methods' agreement is therefore also counted without it."], "members": [{"member": "fluorinated bixbyite In₂O₃(111), with 10.1 F per nm²; site 1, In and O", "note": "Its own record lists a doubt.", "r²SCAN+rVV10": -0.45, "HSE06-D3(BJ)": -0.39, "rev-vdW-DF2": -0.37, "RPBE": -0.01}, {"member": "fluorinated monoclinic ZrO₂(-111), with 18.0 F per nm²; site 2, Zr and O", "note": "Its own record lists a doubt. In its path's product the new halogen also bridges to a second cation, Zr97.", "r²SCAN+rVV10": -0.39, "HSE06-D3(BJ)": -0.45, "rev-vdW-DF2": -0.33, "RPBE": 0.22}], "agreement": {"margin": 0.03, "all methods but RPBE": {"on_each_member's_sign": {"agree": 2, "disagree": 0}, "on_each_pair's_order": {"agree": 0, "disagree": 1}}, "all methods": {"on_each_member's_sign": {"agree": 0, "disagree": 1, "too_close_to_tell": 1}, "on_each_pair's_order": {"agree": 0, "disagree": 1}}, "HSE06-D3(BJ) against r²SCAN+rVV10": {"on_each_member's_sign": {"agree": 2, "disagree": 0}, "on_each_pair's_order": {"agree": 0, "disagree": 1}, "mean_difference": 0.0, "mean_absolute_difference_as_percent_of_the_mean_size": 14.3, "mean_absolute_difference_in_changes_between_members_as_percent_of_their_mean_size": 200.0}, "rev-vdW-DF2 against r²SCAN+rVV10": {"on_each_member's_sign": {"agree": 2, "disagree": 0}, "on_each_pair's_order": {"agree": 1, "disagree": 0}, "mean_difference": 0.07, "mean_absolute_difference_as_percent_of_the_mean_size": 16.7, "mean_absolute_difference_in_changes_between_members_as_percent_of_their_mean_size": 33.3}, "RPBE against r²SCAN+rVV10": {"on_each_member's_sign": {"agree": 0, "disagree": 1, "too_close_to_tell": 1}, "on_each_pair's_order": {"agree": 1, "disagree": 0}, "mean_difference": 0.525, "mean_absolute_difference_as_percent_of_the_mean_size": 125.0, "mean_absolute_difference_in_changes_between_members_as_percent_of_their_mean_size": 283.3}}}]}